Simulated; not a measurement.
{"formula": "CaBiO3", "space_group": "P2_1/c", "property": "band gap", "method": {"name": "HSE06, without phonons or spin–orbit coupling, but for the values that name the coupling", "program": "dft", "known_error": "In our tests on 150 semiconductors to which it gave 1 to 4 eV, HSE06 missed the measured gap by 0.3 eV on average, and was up to about 1 eV too narrow in ionic ones."}, "notes": ["The change that spin–orbit coupling makes to the gap is from HSE06 made self-consistent with it.", "In our tests on 16 gaps under 4 eV, HSE06 with the coupling was 0.2 eV narrower than measured on average, and it can be 1 eV narrower in an ionic crystal.", "Coordinates of k are in the reciprocal axes of the conventional cell."], "values": {"band_gap_eV": 1.58, "gap_type": "indirect", "valence_top_at": "zone-boundary point k = (0.5, 0.5, 0)", "conduction_bottom_at": "zone-boundary point k = (0.5, 0, 0)", "least_direct_gap_eV": 2.26, "least_direct_gap_at": "zone-boundary point k = (0.5, 0, 0)", "band_gap_with_spin_orbit_eV": 1.45, "least_direct_gap_with_spin_orbit_eV": 2.13}, "structure": {"cell": {"a": 5.744, "b": 6.015, "c": 10.08, "beta": 124.4}, "sites": [["Ca", "4e", 0.2279, 0.0565, 0.7443], ["Bi", "2a", 0, 0, 0], ["Bi", "2d", 0.5, 0, 0.5], ["O", "4e", 0.1396, 0.1805, 0.4396], ["O", "4e", 0.2457, 0.7087, 0.4212], ["O", "4e", 0.397, 0.0693, 0.265]], "relaxed_in": "r²SCAN", "starting_structure": "a calculated one from the Materials Project"}, "ground_state": {"method": "r²SCAN", "program": "dft", "energy_above_hull_meV_per_atom": 20, "band_gap_eV": 1.03, "band_gap_with_spin_orbit_eV": 0.93, "magnetic_order": "none"}, "notes_on_the_results": {"notes": ["The remaining notes are on the crystal's structure and ground state.", "The crystal lies 20 meV per atom above another structure of this formula, one from OQMD in space group R3."]}, "run_times": {"this_property": ["HSE06 single point with band energies, 2 runs (20 atoms): 12 s (18 k-points, bands at 2 k-points) and 44 s (60 k-points, bands at 7 k-points) on 16 vCPUs (AMD EPYC).", "HSE06+SOC single point with band energies (20 atoms, 18 k-points, bands at 2 k-points): 2.1 min on 32 vCPUs (Intel Xeon).", "Together these used 82 vCPU-minutes."]}}